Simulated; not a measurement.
{"formula": "Tl3InCr2Se6", "space_group": "C2/m", "property": "Bader charges", "method": {"name": "r²SCAN+rVV10, with Bader's analysis of the density", "program": "our DFT code", "known_error": "In our tests on over 100 crystals, our DFT code's and VASP's mean charges of an element differed by 0.01 e in the median, and by about 0.3 e at most, in perchlorates, where our DFT code's match a calculation with all the electrons."}, "notes": ["A Bader charge is not an oxidation state: in a salt it's usually smaller, and in an alloy it also counts how the atoms share the space.", "Our own script averages the atoms' charges, and gives any maximum of the density on a bond between two like atoms of a non-metal or metalloid to those atoms.", "Electrons between the atoms, as in an electride, count as an atom's unless the density has a maximum there.", "The values leave out spin–orbit coupling.", "The remaining notes are on the crystal's structure and ground state.", "Without a U, r²SCAN+rVV10 can turn an insulating sulfide or selenide with moments into a metal, as r²SCAN did GaV₄S₈ in our tests, though most such metals had no gap in HSE06 either.", "r²SCAN+rVV10 can give a metal moments that are too large, or that the real one lacks, and can choose the wrong order."], "values": {"mean_charges_e": {"Tl": 0.55, "In": 1.22, "Cr": 1.27, "Se": -0.9}, "mean_basin_volumes_Å3": {"Tl": 28.4, "In": 16.6, "Cr": 11.2, "Se": 27.9}}, "structure": {"cell": {"a": 6.684, "b": 11.574, "c": 7.856, "beta": 106.37}, "sites": [["Tl", "2a", 0, 0, 0], ["Tl", "4g", 0, 0.3412, 0], ["In", "2d", 0, 0.5, 0.5], ["Cr", "4h", 0, 0.167, 0.5], ["Se", "4i", 0.2086, 0, 0.6816], ["Se", "8j", 0.2394, 0.3236, 0.6892]], "relaxed_in": "r²SCAN+rVV10", "starting_structure": "a calculated one from the Alexandria database"}, "ground_state": {"method": "r²SCAN+rVV10", "program": "our DFT code", "energy_above_hull_meV_per_atom": 21, "magnetic_order": "ferromagnetic"}, "run_times": {"this_property": ["Our DFT code, r²SCAN+rVV10 single point with Bader charges (12 atoms, 360 k-points, spin-polarised): 1.7 min on 16 vCPUs (Intel Xeon)."]}}